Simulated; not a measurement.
{"formula": "KCuRu2O8", "space_group": "R-3", "property": "magnetic ground state among collinear orders", "method": {"name": "r²SCAN", "program": "dft", "known_error": "On oxides and halides that come out as metals without a U in our tests, it told rightly whether a magnet has a net moment or is an antiferromagnet in 25 of 44, and gave moments to 32 of 38 that have no magnetic order. Its competing phases and elements may have used any of our builds. Put on one zero, their energies agreed within 0.13 meV per atom in nine of ten, but about one magnetic run in fifty ended in another state."}, "notes": ["The moments are spins alone, and a site's is that within a sphere whose radius is about 0.4 of its atom's shortest bond. That holds only a third to three quarters of a 4d or 5d ion's spin.", "A label such as O1 counts that element's sites, in the structure's order.", "The polarisation is averaged over about 0.1 eV.", "r²SCAN binds monovalent Cu in oxides too weakly against divalent Cu and the metal, by about 0.1 eV for each Cu atom in our test against measurement. So it makes Cu₂O unstable against CuO and Cu, though the real one is stable.", "Without a U, r²SCAN can turn an insulating oxide or halide with moments into a metal.", "r²SCAN can give a metal moments that are too large, or that the real one lacks, and can choose the wrong order."], "caution": "Some of these results are doubtful; see the notes after them.", "structure": {"cell": {"a": 5.078, "c": 23.098}, "sites": [["K", "3a", 0, 0, 0], ["Cu", "3b", 0, 0, 0.5], ["Ru", "6c", 0, 0, 0.2416], ["O", "6c", 0, 0, 0.3163], ["O", "18f", 0.0028, 0.3511, 0.1158]], "relaxed_in": "r²SCAN", "starting_structure": "a calculated one from the Alexandria database"}, "values": {"magnetic_order": "ferrimagnetic", "kind_of_order_is_decided_in_this_method": false, "net_moment_μB_per_formula_unit": 2.0, "magnetisation_T": 0.14, "site_moments_μB": {"Cu": -0.41, "Ru": 0.51, "O1": 0.11, "O2": 0.09}, "spin_polarisation_at_fermi_level_percent": 100, "whole_band_gap_of_the_insulating_spin_eV": 1.59, "list_of_orders": [{"order": "the ground state's order (spins opposed in all of the Cu–Ru pairs at 3.40 Å, none of the Ru–Ru pairs at 4.54 Å and none at 5.15 Å)", "energy_meV_per_magnetic_atom": 0}, {"order": "spins opposed in all of the Cu–Ru pairs at 3.40 Å, none of the Ru–Ru pairs at 4.54 Å and all at 5.15 Å", "energy_meV_per_magnetic_atom": 0.4}, {"order": "spins opposed in 2/3 of the Ru–Ru pairs at 4.54 Å and 2/3 at 5.15 Å (0.1 μB on Cu)", "energy_meV_per_magnetic_atom": 38}]}, "ground_state": {"method": "r²SCAN", "program": "dft", "energy_above_hull_meV_per_atom": 70}, "notes_on_the_results": {"notes": ["By their coarse meshes of k-points, the list's energies can be several meV off.", "The magnetic order is undecided, since the lowest states are too close to rank with confidence. One of them has opposed spins and no net moment, and the values are for another. Spins are opposed in all of the Cu–Ru pairs at 3.40 Å and in none of the Ru–Ru pairs at 4.54 Å.", "This is the lowest state found from 11 collinear starts. The list's distances and energies, per Cu or Ru atom, are from rougher runs with fewer k-points, on the structure relaxed from parallel spins. Some spins of a parallel start turned over by themselves, so there is no relaxed parallel state to compare with. The list leaves out further states, from +38 up.", "It is a half-metal, with its gap in the minority spin.", "The ground state leaves out spin–orbit coupling, which is strong on Ru, and can change or remove the moments, and with them the order and any gap."]}}